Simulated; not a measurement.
{"formula": "C13H16O4", "space_group": "P2_1", "property": "relaxed structure and formation energy", "method": {"name": "r²SCAN+rVV10", "program": "dft", "known_error": "On molecular and organic crystals with hydrogen in our tests, none with a Hubbard U, it put 14 formation energies 0.1 eV per atom below their measured enthalpies, and made volumes 5% too small, on average. Its competing phases and elements may have used any of our builds. Put on one zero, their energies agreed within 0.13 meV per atom in nine of ten, but about one magnetic run in fifty ended in another state."}, "notes": ["A learned potential took the relaxation's first steps, and DFT finished it. No distortion of lower symmetry was looked for, except any that an order of spins or orbitals brings, so the crystal may be unstable against one.", "The hull is built from a list of measured and predicted phases of these elements, in the same method. Most of those were relaxed by a learned potential and then loosely by DFT, which in a few left the potential's cell as it was.", "The formation energy leaves out zero-point energy, which matters with so much hydrogen.", "The cohesive energy is relative to free atoms, and not to free molecules.", "An organic compound can lie far above the hull and still keep, since its bonds change only over high barriers.", "The groups are judged by their atoms' distances, and leave out bonds to metals.", "A label such as C1 counts that element's sites, in the structure's order.", "The formation energy is relative to graphite, H₂ molecules and O₂ molecules.", "Our list of phases has no other structure of this formula, so none was compared.", "In a crystal of molecules, the gap in r²SCAN+rVV10 was typically 35 to 45% narrower than by G₀W₀ in our tests."], "structure": {"cell": {"a": 7.689, "b": 6.241, "c": 11.865, "beta": 95.84}, "sites": [["C", "2a", 0.0103, 0, 0.2803], ["C", "2a", 0.0348, 0.7123, 0.7821], ["C", "2a", 0.1204, 0.3167, 0.1677], ["C", "2a", 0.1308, 0.2444, 0.048], ["C", "2a", 0.1475, 0.3809, 0.6905], ["C", "2a", 0.2101, 0.6044, 0.5208], ["C", "2a", 0.2403, 0.4233, 0.6039], ["C", "2a", 0.2686, 0.8501, 0.6853], ["C", "2a", 0.2491, 0.1185, 0.006], ["C", "2a", 0.2804, 0.8639, 0.2301], ["C", "2a", 0.3096, 0.8068, 0.5666], ["C", "2a", 0.3681, 0.803, 0.1284], ["C", "2a", 0.4079, 0.0148, 0.0668], ["H", "2a", 0.0235, 0.3014, 0.9887], ["H", "2a", 0.0712, 0.6427, 0.5044], ["H", "2a", 0.0979, 0.0397, 0.3558], ["H", "2a", 0.0938, 0.4888, 0.1673], ["H", "2a", 0.1436, 0.6913, 0.8481], ["H", "2a", 0.1907, 0.2541, 0.7494], ["H", "2a", 0.2421, 0.2899, 0.2222], ["H", "2a", 0.2275, 0.0808, 0.9161], ["H", "2a", 0.2568, 0.562, 0.4397], ["H", "2a", 0.272, 0.9441, 0.5123], ["H", "2a", 0.2854, 0.6987, 0.0719], ["H", "2a", 0.3581, 0.3297, 0.5984], ["H", "2a", 0.4508, 0.7864, 0.5687], ["H", "2a", 0.4759, 0.1227, 0.1291], ["H", "2a", 0.4901, 0.721, 0.1561], ["H", "2a", 0.4988, 0.9736, 0.0053], ["O", "2a", 0.0931, 0.8439, 0.693], ["O", "2a", 0.1045, 0.8701, 0.2067], ["O", "2a", 0.3554, 0.9195, 0.3199], ["O", "2a", 0.3738, 0.8825, 0.7662]], "relaxed_in": "r²SCAN+rVV10", "before_relaxation": {"source": "a measured one from the Crystallography Open Database", "space_group": "P2_1", "cell": {"a": 7.72, "b": 6.415, "c": 12.126, "beta": 96.62}, "sites": [["C", "2a", 0.0127, 0, 0.2748], ["C", "2a", 0.0268, 0.7107, 0.7839], ["C", "2a", 0.129, 0.3099, 0.1702], ["C", "2a", 0.1413, 0.2426, 0.0527], ["C", "2a", 0.147, 0.3881, 0.6986], ["C", "2a", 0.2014, 0.6027, 0.5307], ["C", "2a", 0.2376, 0.4302, 0.6141], ["C", "2a", 0.2559, 0.8492, 0.6886], ["C", "2a", 0.2571, 0.1162, 0.0139], ["C", "2a", 0.2737, 0.8457, 0.2287], ["C", "2a", 0.2936, 0.807, 0.572], ["C", "2a", 0.3644, 0.797, 0.1288], ["C", "2a", 0.41, 0.0088, 0.0768], ["H", "2a", 0.0545, 0.2978, 0.9987], ["H", "2a", 0.0741, 0.6269, 0.517], ["H", "2a", 0.0918, 0.0239, 0.3449], ["H", "2a", 0.1182, 0.4636, 0.1729], ["H", "2a", 0.1252, 0.6944, 0.8446], ["H", "2a", 0.1878, 0.2766, 0.7462], ["H", "2a", 0.2373, 0.2699, 0.2173], ["H", "2a", 0.2405, 0.091, 0.9361], ["H", "2a", 0.2426, 0.5606, 0.4596], ["H", "2a", 0.2509, 0.9241, 0.5231], ["H", "2a", 0.2872, 0.7141, 0.0746], ["H", "2a", 0.3345, 0.3427, 0.6058], ["H", "2a", 0.421, 0.7937, 0.57], ["H", "2a", 0.4614, 0.1023, 0.1368], ["H", "2a", 0.4719, 0.7158, 0.1508], ["H", "2a", 0.4995, 0.9845, 0.026], ["O", "2a", 0.0813, 0.8401, 0.6959], ["O", "2a", 0.1015, 0.8739, 0.2009], ["O", "2a", 0.3442, 0.8696, 0.3207], ["O", "2a", 0.3601, 0.8806, 0.767]]}}, "values": {"formation_energy_eV_per_atom": -0.257, "energy_above_hull_meV_per_atom": 209, "cohesive_energy_eV_per_atom": 4.77, "band_gap_eV": 4.5, "gap_is_direct": false, "least_direct_gap_eV": 4.57, "density_g_per_cm3": 1.39, "volume_Å3_per_atom": 8.58, "magnetic_order": "none", "covalent_groups_of_non_metals_per_formula_unit": {"C13H16O4": 1}, "dimensions_of_bonding": 0, "is_polar": true, "nearest_neighbours_Å": {"C–H": 1.09, "C–O": 1.21}, "neighbours": {"C1 and C2": "1 H at 1.09 Å, 1 O at 1.44 to 1.45 Å and 2 C at 1.49 to 1.54 Å", "C3, C6, C11, C12 and C13": "2 H at 1.09 Å (107 to 110° apart) and 2 C at 1.49 to 1.56 Å (C–C–C 107 to 114°)", "C4, C7 and C9": "1 H at 1.09 Å and 2 C (1 at 1.34 and 1 at 1.50 Å) (C–C–C 126 to 129°)", "C5": "1 H at 1.09 Å and 2 C at 1.34 and 1.49 Å (C–C–C 126°)", "C8": "2 O at 1.21 and 1.36 Å and 1 C at 1.50 Å", "C10": "2 O at 1.21 and 1.35 Å (123° apart) and 1 C at 1.49 Å", "H1, H2, H3, H4, H5, H6, H7, H8, H9, H10, H11, H12, H13, H14, H15 and H16": "1 C at 1.09 Å", "O1 and O2": "2 C at 1.35 to 1.45 Å (116 to 117° apart)", "O3 and O4": "1 C at 1.21 Å"}, "lowest_mixture_of_other_formulas": [{"formula": "H2O", "space_group": "R-3", "share_of_atoms": 0.364, "formation_energy_eV_per_atom": -1.067, "structure_is_from": "the Materials Project"}, {"formula": "C", "share_of_atoms": 0.333}, {"formula": "CH4", "space_group": "I-43m", "share_of_atoms": 0.303, "formation_energy_eV_per_atom": -0.258, "structure_is_from": "the Materials Project"}], "energy_above_that_mixture_meV_per_atom": 209}, "measured": ["Measured at 150 K: a = 7.720 Å, b = 6.415 Å, c = 12.126 Å and β = 96.62° (Burton et al., Organic & Biomolecular Chemistry, 2008; COD 7150819). The relaxed volume is 5.0% smaller. In the measured cell, the relaxed fractional coordinates put the farthest atom 0.31 Å from its measured place."], "notes_on_the_results": {"notes": ["Its volume ends 5% smaller than in the measured structure from which it began. The calculation leaves out thermal and zero-point expansion.", "The strongest bonds, judged by their lengths, form separate C₁₃H₁₆O₄ groups, and the shortest contact between those is H–H at 2.25 Å. Between atoms other than H it is C–O at 3.07 Å.", "No moments survive from a start with parallel spins.", "The band gap is indirect, from the zone-boundary point k = (0.5, 0.5, −0.5) to the zone-boundary point k = (0.5, 0, −0.5). The least direct gap lies at a point near k = (0.47, 0.27, −0.52). Here k is in the reciprocal axes of the conventional cell."]}, "run_times": {"relaxation_and_ground_state": ["The learned potential PET-MAD, first guess at the structure, which DFT may not use (66 atoms): 46 s on 4 vCPUs (AMD EPYC).", "r²SCAN+rVV10 single point (66 atoms, 18 k-points, spin-polarised): 8 s on 16 vCPUs (AMD EPYC).", "r²SCAN+rVV10 relaxation, 2 runs (66 atoms): 27 s (18 k-points, 16 steps) and 44 s (72 k-points, 2 steps) on 16 vCPUs.", "r²SCAN+rVV10 single point with band energies, 3 runs (66 atoms, 18 k-points): from 8 s (bands at 15 k-points) to 22 s (bands at 72 k-points) on 16 vCPUs (AMD EPYC), summing to 46 s.", "Together these used 36 vCPU-minutes."]}}